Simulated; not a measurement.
{"material": "amorphous Ti₃₉Al₃₂Zr₂₉ oxide", "family": "amorphous high-κ oxides", "design": {"base": "Ti", "second": "Zr", "second_percent": 29, "third": "Al", "third_percent": 32, "fourth": null, "fourth_percent": 0, "nitrogen": 0}, "nominal_atomic_percent": {"Al": 11.27, "O": 64.79, "Ti": 13.73, "Zr": 10.21}, "method": "One cell of this glass, which learned potentials quenched from the melt and DFT then relaxed. One cell's values scatter about the glass's. Springs kept the hot anions from pairing. So fast a quench leaves more disorder than a real glass has, and the composition may really crystallise or unmix. VASP then calculated the cells in r²SCAN+rVV10 at one k-point, without spin. A cell counts as relaxed if no force is over 0.15 eV/Å. A learned potential proposes how the ions follow a strain or a field, and directions in which it slides are pinned. That can leave one cell's modulus a fifth too high. The moduli are Voigt's averages, an upper bound. Neighbours are counted within 1.32 times the cation's usual distance to its three nearest anions, and their means are over the cations. The mean bond length averages each kind of bond's median. The formation energy is from the elements' crystals and molecules, whose runs had their own cutoff and k-meshes, with no correction. The electrons' responses are plain r²SCAN's. The spectrum is of independent electrons on a finer mesh, with the empty bands raised by HSE06's shift. Tauc's line is fitted where α is 30,000 to 200,000 per cm, and no gap is given where it ends well below the cells' lowest transitions. The index is at 633 nm, from ε∞ in a finite field, with that spectrum's dispersion.", "check_against_measurements": {"summary": "Against measurements on dense films and bulk glasses of oxides and oxynitrides, this method's mean error, and its root-mean-square error in a change, were: density 1% low and 5% (45 cases); Young's modulus 18% low and 21% (29 cases); index 1% high and 3% (34 cases); dielectric constant κ 3% low and 37% (76 cases); Tauc gap 13% low and 23% (31 cases, and 1 with no value). Over amorphous materials of all sorts, they were 1% high and 2% for 50 bond lengths, and 1% high and 13% for 53 coordination numbers. No formation energy or thermal conductivity was compared.", "properties": {"density": {"bar": "met", "least_change_taken_as_resolved": "12%"}, "Young's modulus": {"bar": "missed, with an error in a change of 21% (23% among films), against a bar of 11% and 64% for predicting no change", "least_change_taken_as_resolved": "26%"}, "refractive index": {"bar": "missed, with an error in a change of 4.1% among films, against a bar of 3.5% and 19% for predicting no change", "least_change_taken_as_resolved": "7%"}, "dielectric constant κ": {"bar": "missed, with an error in a change of 37% (45% among films), against a bar of 15% and 90% for predicting no change", "least_change_taken_as_resolved": "57%"}, "Tauc gap": {"bar": "missed, with an error in a change of 23%, against a bar of 9% and 39% for predicting no change", "least_change_taken_as_resolved": "26%"}, "mean bond length": {"bar": "missed, with an error in a change of 2.7% among films, against a bar of 2% and 22% for predicting no change", "least_change_taken_as_resolved": "4%"}, "mean coordination number": {"bar": "missed, with an error in a change of 13% (15% among films), against a bar of 10% and 69% for predicting no change", "least_change_taken_as_resolved": "17%"}}}, "atoms_in_the_cell": {"Al": 10, "O": 63, "Ti": 14, "Zr": 10}, "density_g_per_cm3": 4.316, "youngs_modulus_gpa": 146.685, "mean_coordination": 5.588, "mean_bond_length_angstrom": 1.974, "formation_energy_ev_per_atom": -3.382, "static_dielectric_constant": 20.615, "refractive_index": 2.168, "tauc_gap_ev": 4.106, "bulk_modulus_gpa": 119.674, "shear_modulus_gpa": 56.604, "electronic_dielectric_constant": 4.498, "hse06_gap_between_levels_at_gamma_ev": 4.222, "failures": [], "structure_from_the_learned_potential": {"cubic_cell_side_angstrom": 10.33, "positions_angstrom": {"Al": [[2.874, 8.739, 2.759], [9.895, 9.876, 8.378], [8.176, 3.937, 2.054], [8.504, 6.881, 1.512], [4.376, 0.535, 3.491], [5.118, 8.086, 4.86], [4.491, 4.371, 9.428], [4.292, 6.606, 7.282], [6.761, 4.923, 7.787], [1.481, 1.239, 2.379]], "O": [[6.168, 6.991, 3.944], [6.881, 4.664, 6.067], [8.311, 4.533, 3.877], [8.206, 3.389, 0.232], [0.602, 9.415, 9.875], [6.112, 1.102, 10.253], [10.323, 0.313, 2.771], [5.941, 9.099, 6.093], [1.978, 6.174, 10.053], [9.93, 8.398, 1.518], [7.524, 2.433, 2.646], [9.93, 8.634, 5.365], [1.971, 2.933, 2.527], [4.15, 9.218, 3.994], [9.355, 8.037, 8.596], [0.678, 3.817, 9.815], [8.006, 10.069, 1.657], [0.374, 5.729, 7.919], [0.21, 3.138, 5.037], [5.123, 7.886, 1.413], [2.714, 4.604, 4.906], [5.927, 6.467, 7.879], [1.677, 7.227, 6.003], [3.517, 4.752, 2.103], [8.714, 7.353, 3.267], [3.043, 3.548, 9.983], [9.878, 5.894, 5.349], [7.844, 2.131, 5.714], [8.175, 7.184, 6.679], [3.449, 1.255, 8.298], [1.463, 8.635, 3.863], [0.831, 8.966, 7.385], [4.126, 6.85, 5.609], [8.765, 0.427, 9.654], [9.849, 6.059, 0.548], [6.202, 0.947, 7.5], [3.5, 7.016, 3.174], [3.299, 10.074, 6.342], [1.152, 5.725, 3.144], [8.123, 10.012, 4.324], [5.968, 3.67, 8.756], [4.295, 9.534, 10.001], [1.766, 3.17, 7.476], [1.111, 0.802, 5.663], [5.921, 1.122, 4.537], [5.613, 0.246, 2.255], [3.586, 5.194, 8.053], [4.761, 2.923, 6.169], [3.442, 1.855, 4.272], [4.824, 5.746, 0.154], [8.764, 0.164, 7.004], [3.703, 7.964, 8.194], [2.89, 0.206, 2.384], [6.463, 8.985, 8.78], [8.88, 3.212, 8.043], [7.278, 5.506, 1.764], [9.978, 3.959, 2.165], [7.573, 7.752, 0.262], [0.857, 1.324, 0.704], [2.225, 8.135, 1.147], [7.997, 5.613, 8.857], [5.359, 4.042, 3.686], [0.439, 1.162, 8.195]], "Ti": [[1.769, 4.814, 8.491], [6.186, 3.095, 5.151], [10.14, 7.291, 6.808], [9.713, 8.949, 3.643], [3.479, 3.638, 3.61], [7.548, 7.517, 8.669], [7.173, 0.232, 5.969], [7.223, 0.771, 3.023], [1.624, 9.322, 5.778], [10.172, 4.556, 4.058], [2.391, 6.417, 4.517], [9.777, 10.278, 0.859], [9.209, 4.377, 9.466], [0.647, 7.665, 0.177]], "Zr": [[5.257, 5.961, 2.26], [9.787, 2.017, 6.511], [2.945, 1.846, 6.326], [1.463, 4.633, 1.387], [6.255, 9.469, 0.57], [4.676, 9.878, 7.994], [3.746, 7.542, 10.215], [7.268, 1.88, 9.035], [1.848, 1.924, 9.366], [7.835, 6.236, 4.91]]}}, "structure_relaxed_by_dft": {"cubic_cell_side_angstrom": 10.324, "positions_angstrom": {"Al": [[2.859, 8.732, 2.743], [9.905, 9.881, 8.383], [8.162, 3.935, 2.061], [8.496, 6.876, 1.5], [4.37, 0.522, 3.492], [5.107, 8.076, 4.851], [4.484, 4.367, 9.43], [4.304, 6.589, 7.288], [6.775, 4.911, 7.794], [1.482, 1.245, 2.378]], "O": [[6.177, 7.003, 3.937], [6.898, 4.673, 6.072], [8.292, 4.554, 3.878], [8.193, 3.366, 0.248], [0.65, 9.448, 9.868], [6.113, 1.092, 10.236], [10.314, 0.321, 2.763], [5.934, 9.079, 6.081], [1.961, 6.18, 10.017], [9.899, 8.397, 1.471], [7.489, 2.454, 2.686], [9.908, 8.606, 5.351], [1.97, 2.937, 2.523], [4.117, 9.207, 4.008], [9.402, 8.011, 8.673], [0.677, 3.821, 9.799], [8.008, 10.069, 1.664], [0.378, 5.726, 7.886], [0.202, 3.16, 5.05], [5.089, 7.895, 1.426], [2.733, 4.567, 4.917], [5.935, 6.458, 7.895], [1.687, 7.237, 5.974], [3.517, 4.746, 2.098], [8.722, 7.333, 3.253], [3.033, 3.553, 9.991], [9.868, 5.903, 5.349], [7.843, 2.12, 5.717], [8.187, 7.201, 6.72], [3.459, 1.266, 8.292], [1.436, 8.664, 3.839], [0.814, 8.959, 7.363], [4.149, 6.816, 5.611], [8.762, 0.416, 9.65], [9.838, 6.047, 0.541], [6.194, 0.935, 7.484], [3.489, 7.012, 3.178], [3.282, 10.074, 6.336], [1.167, 5.707, 3.16], [8.116, 10.0, 4.318], [5.963, 3.666, 8.755], [4.29, 9.528, 9.991], [1.778, 3.167, 7.472], [1.107, 0.81, 5.648], [5.915, 1.107, 4.544], [5.613, 0.227, 2.265], [3.589, 5.173, 8.043], [4.781, 2.916, 6.154], [3.438, 1.838, 4.264], [4.808, 5.753, 0.15], [8.759, 0.153, 7.018], [3.702, 7.95, 8.179], [2.89, 0.208, 2.368], [6.474, 8.982, 8.759], [8.862, 3.211, 8.047], [7.27, 5.502, 1.751], [9.964, 3.968, 2.166], [7.543, 7.742, 0.265], [0.838, 1.348, 0.71], [2.203, 8.113, 1.146], [8.005, 5.603, 8.862], [5.36, 4.054, 3.682], [0.446, 1.171, 8.188]], "Ti": [[1.765, 4.809, 8.474], [6.21, 3.099, 5.138], [10.145, 7.298, 6.823], [9.704, 8.944, 3.627], [3.492, 3.623, 3.601], [7.548, 7.515, 8.663], [7.165, 0.212, 5.976], [7.218, 0.769, 3.031], [1.618, 9.328, 5.744], [10.153, 4.566, 4.055], [2.415, 6.382, 4.53], [9.774, 10.284, 0.858], [9.198, 4.368, 9.488], [0.613, 7.663, 0.119]], "Zr": [[5.247, 5.959, 2.252], [9.782, 2.019, 6.511], [2.953, 1.853, 6.319], [1.468, 4.636, 1.382], [6.246, 9.456, 0.572], [4.667, 9.873, 7.989], [3.724, 7.548, 10.207], [7.265, 1.873, 9.012], [1.862, 1.916, 9.369], [7.831, 6.254, 4.924]]}}, "run_times": ["melt and quench on the learned potential PET-MAD-S 1.6 (with VASP's single points, to correct its pressure), 6 runs (97 to 102 atoms): 5,537 to 5,859 s each on 4 vCPUs (Intel Xeon).", "r²SCAN+rVV10 relaxation in VASP, 6 runs (97 to 102 atoms): 265 to 3,418 s each on 16 vCPUs (AMD EPYC, Intel Xeon).", "r²SCAN response to a field in VASP, 4 runs (97 to 102 atoms): 903 to 1,820 s each on 16 vCPUs (AMD EPYC).", "r²SCAN+rVV10 force constants in VASP, 4 runs (97 to 102 atoms): 483 to 745 s each on 16 vCPUs (AMD EPYC).", "r²SCAN+rVV10 elastic constants in VASP, 6 runs (97 to 102 atoms): 744 to 1,177 s each on 16 vCPUs (AMD EPYC, Intel Xeon).", "HSE06 levels in VASP, 4 runs (97 to 102 atoms): 93 to 261 s each on 16 vCPUs (AMD EPYC).", "r²SCAN optical spectrum in VASP, 4 runs (97 to 102 atoms): 427 to 773 s each on 16 vCPUs (AMD EPYC, Intel Xeon)."]}